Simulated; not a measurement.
{"formula": "YNi4Ga", "space_group": "P-6m2", "property": "electric field gradients and quadrupole couplings", "method": {"name": "r²SCAN", "program": "our DFT code", "known_error": "In our tests on 74 crystals, 83 quadrupole couplings of various elements lay typically 10% from the measured ones, and within 25% four times in five, though small ones can be far off."}, "notes": ["The gradients are for atoms at rest. Vzz is the tensor's principal value of largest size. A coupling is the size of eQVzz/h, for the isotope's tabulated quadrupole moment Q (Stone, IAEA, INDC(NDS)-0833, 2021). A site's number counts its element's sites in the structure's order."], "caution": "Some of these results are doubtful; see the notes after them.", "structure": {"cell": {"a": 5.005, "c": 3.837}, "sites": [["Y", "1a", 0, 0, 0], ["Ni", "1c", "1/3", "2/3", 0], ["Ni", "3k", 0.4971, 0.5029, 0.5], ["Ga", "1e", "2/3", "1/3", 0]], "relaxed_in": "r²SCAN", "starting_structure": "a guess, made by putting other elements into another crystal's structure, and relaxing or resizing it with learned potentials"}, "values": {"sites": {"Y": {"Vzz_1e21_V_per_m2": 4.7, "asymmetry": 0.0}, "Ni1": {"Vzz_1e21_V_per_m2": -1.69, "asymmetry": 0.0, "isotope": "61Ni", "quadrupole_coupling_size_MHz": 6.64, "highest_NQR_line_MHz": 3.32}, "Ni2": {"Vzz_1e21_V_per_m2": -3.05, "asymmetry": 0.05, "isotope": "61Ni", "quadrupole_coupling_size_MHz": 12.0, "highest_NQR_line_MHz": 5.98}, "Ga": {"Vzz_1e21_V_per_m2": -8.46, "asymmetry": 0.0, "Vzz_axis": "along c", "isotope": "69Ga", "quadrupole_coupling_size_MHz": 35.0, "highest_NQR_line_MHz": 17.5}}}, "ground_state": {"method": "r²SCAN", "program": "our DFT code", "energy_above_hull_meV_per_atom": 42, "magnetic_order": "none"}, "notes_on_the_results": {"notes": ["By Löwdin's projections, Ga's p orbital along the axis of Vzz holds 0.98 electrons, and the two across it 0.88 each on average. These counts move charge from anions to cations, so they compare only between sites with like neighbours, and to about 0.03 electron. In our tests an imbalance of under 0.2 electron followed the gradient poorly.", "The gradient at Ni1 and Ni2 is less sure than the known error says. In our repeats of gradients over 0.3 × 10²¹ V/m² that passed our other checks, our DFT code's and VASP's sizes differed by over a quarter at 17 of 48 sites of Ni and 12 of 44 of Ir, against 4% of all others.", "At Y, Ni1 and Ni2, a coarser mesh of k-points may change the gradient by up to a quarter, or by 0.04 × 10²¹ V/m² where it is small.", "The remaining notes are on the crystal's structure and ground state.", "The crystal lies 42 meV per atom above another structure of this formula, one built by analogy with a form of CeNi₄Ga, in space group Cmmm."]}, "run_times": {"this_property": ["Our DFT code, r²SCAN single point with electric field gradients, 2 runs (6 atoms): 42 s (2,873 k-points) and 81 s (5,376 k-points) on 4 vCPUs (Intel Xeon).", "Our DFT code, r²SCAN single point (6 atoms, 1,300 k-points): 28 s on 4 vCPUs (Intel Xeon).", "Together these used 10 vCPU-minutes."]}}